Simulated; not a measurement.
{"formula": "Sc2Zr2Co2In5", "space_group": "P2/m", "property": "plasma frequency and Fermi velocity", "method": {"name": "r²SCAN", "program": "The DFT code and BoltzTraP2 26.3.1", "known_error": "In our tests on 28 metals, its plasma frequencies missed the measured ones by 13% in the median and were mostly too high, most of all in the magnets Fe and FeSn, at 1.7 and 2.6 times the measured."}, "notes": ["BoltzTraP2 interpolated the bands from 2639 irreducible k-points. The sums over the Fermi surface are at 300 K, without spin–orbit coupling. The plasma frequency is Drude's, unscreened. All electrons are taken to have one mean free path λ, which isn't calculated. Correlations that make electrons heavier are left out.", "These are the figures of the magnetic order that is given, and can change much with that order.", "The remaining notes are on the crystal's structure and ground state.", "r²SCAN can give a metal moments that are too large, or that the real one lacks, and can choose the wrong order."], "values": {"plasma_frequency_eV": 3.35, "rms_fermi_velocity_1e5_m_per_s": 4.03, "resistivity_times_mean_free_path_1e-16_ohm_m2": 19.4, "lowest_plasma_frequency_eV": 2.47, "highest_plasma_frequency_eV": 4.43, "resistivity_times_mean_free_path_along_best_axis_1e-16_ohm_m2": 12.0, "resistivity_times_mean_free_path_along_worst_axis_1e-16_ohm_m2": 32.8}, "structure": {"cell": {"a": 7.441, "b": 3.283, "c": 9.189, "beta": 94.77}, "sites": [["Sc", "2m", 0.3145, 0, 0.1571], ["Zr", "2m", 0.2967, 0, 0.561], ["Co", "2n", 0.4263, 0.5, 0.3673], ["In", "1b", 0, 0.5, 0], ["In", "2n", 0.0439, 0.5, 0.3326], ["In", "2n", 0.3444, 0.5, 0.8574]], "relaxed_in": "r²SCAN", "starting_structure": "a calculated one, made by putting other elements into a structure from the Materials Project or the Crystallography Open Database and relaxing it with the learned potential PET-OMat"}, "ground_state": {"method": "r²SCAN", "program": "dft", "energy_above_hull_meV_per_atom": 0, "magnetic_order": "antiferromagnetic"}, "notes_on_the_results": {"notes": ["The plasma frequency is 4.43 eV along b, 2.81 at 18° from the normal to the ab plane and 2.47 at 18° from a, with a root mean square of 3.35. On their own k-mesh, these sums have 0.54 states per eV and atom at the Fermi level.", "The resistivity times λ is 12.0 × 10⁻¹⁶ Ω m² along b, 24.5 at 14° from the normal to the ab plane and 32.8 at 14° from a, with a harmonic mean of 19.4."]}, "run_times": {"this_property": ["r²SCAN single point with band energies, 16 runs (22 atoms, 200 k-points, spin-polarised): from 63 s (bands at 50 k-points) to 5.6 min (bands at 440 k-points) on 16 vCPUs (AMD EPYC), summing to 49 min.", "BoltzTraP2, band interpolation and Boltzmann transport, 5 runs (22 atoms, 24 bands): from 3 s (50 irreducible k-points) to 43 s (2,639 irreducible k-points) on 4 vCPUs (AMD EPYC), summing to 61 s.", "Together these used 13 vCPU-hours."]}}